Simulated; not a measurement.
{"formula": "MoS2", "space_group": "P6_3/mmc", "property": "point defect", "of": {"defect": "Be on Mo's site"}, "method": {"name": "r²SCAN+rVV10 supercell at one k-point, searched from several starting structures in PBEsol, corrected for its size, and set against HSE06's band edges, with the energies of the states that are stable or nearly so from a larger supercell of 114 atoms", "program": "VASP 6.6.1, with our DFT code for the band edges and the permittivity, and pydefect 0.10.1 for the correction", "known_error": "This sort of defect wasn't checked systematically, but donors' levels deeper than 0.1 eV were 0.4 eV from measured ones on average, and anion vacancies' 0.6 eV; formation energies were 0.5 eV off for Schottky and Frenkel pairs, nearly all in halides, and a like calculation of neutral oxygen vacancies was 0.8 eV off; those tests had no larger supercell."}, "notes": ["Charges from +2 to −2 were calculated, in a supercell of 54 atoms whose images lie 9.5 Å apart. There, at one mean-value k-point, away from Γ, VASP relaxed 24 defect structures with PBEsol, and then, with r²SCAN+rVV10, the best at each charge that the defect held. A relaxation stops, often at its first step in the second functional, once it is predicted to gain under 4 meV more in the first or 8 meV in the second, and that gain is counted. One that runs out of steps may have up to 50 meV left. The size correction (after Kumagai and Oba) uses a static permittivity of 5.8 to 14.8 by axis."], "caution": "Some of these results are doubtful; see the notes after them.", "structure": {"cell": {"a": 3.173, "c": 12.435}, "sites": [["Mo", "2c", "1/3", "2/3", 0.25], ["S", "4f", "1/3", "2/3", 0.6249]], "relaxed_in": "r²SCAN+rVV10", "starting_structure": "a measured one from the Crystallography Open Database"}, "values": {"host_band_gap_eV": 1.47, "stable_charges": [0, -1, -2], "further_charges_may_be_stable": true, "transition_levels": [{"charges": "0/-1", "above_valence_band_eV": 0.43, "below_conduction_band_eV": 1.04}, {"charges": "-1/-2", "above_valence_band_eV": 1.14, "below_conduction_band_eV": 0.33}], "formation_energy_with_fermi_level_at_valence_band_top_eV": {"+2": 4.88, "+1": 4.62, "0": 4.27, "-1": 4.7, "-2": 5.84}, "formation_energy_with_fermi_level_in_mid_gap_eV": 3.97, "growth_for_these_energies": {"favours_the_defect": "most", "chemical_potentials_from_elements_at_0_K_eV": {"Be": -2.47, "Mo": -2.97}, "in_equilibrium_with": ["elemental S", "solid BeS from the Materials Project"]}, "unpaired_electrons": {"0": null, "-1": 1, "-2": null}, "capture_of_a_carrier": {"charge_before": 0, "captures": "electron", "zero_phonon_line_eV": 1.04, "relaxation_energy_eV": 0.03, "mean_phonon_energy_meV": null, "huang_rhys_factor": null, "classical_barrier_to_nonradiative_capture_eV": null, "emission_peak_if_radiative_eV": 1.01, "emission_width_at_300_K_eV": 0.09}}, "ground_state": {"method": "r²SCAN+rVV10", "program": "our DFT code", "energy_above_hull_meV_per_atom": 0, "magnetic_order": "none"}, "notes_on_the_results": {"notes": ["Aligned by the mean electrostatic potential, HSE06's valence-band top lies 0.28 eV below r²SCAN+rVV10's, and its conduction-band bottom 0.18 eV above r²SCAN+rVV10's, whose gap is 1.02 eV with the supercell's settings. Unless it is said below, a deep level stays put while those edges move, so its depth changes by that edge's shift.", "With r²SCAN+rVV10, VASP also relaxed the states that are stable or nearly so in a larger supercell, of 114 atoms whose images lie 13.8 Å apart, and corrected them likewise. That changed their energies by +0.14 eV at +1, +0.12 eV at 0, +0.09 eV at −1 and −0.08 eV at −2. The results include those changes, while the structures, the relaxation that follows a capture and any other state's energy are the first cell's. Counting from the valence-band top, the first cell alone gave (0/−1) at 0.46 eV; (−1/−2) at 1.31 eV. A still larger cell might move (−1/−2) by up to as much again, either way.", "No positive state was found to be stable in the gap (though the crossing (+1/0) lies only 0.34 eV inside the valence band).", "At a charge of −2, it has 4 S at 2.15 to 2.18 Å and 2 Mo at 2.60 Å, where Mo had 6 S at 2.40 Å (of which 2 S are now 3.09 Å away), and lies 0.8 Å off the site. At a charge of −1, with one unpaired electron and 66% of the atoms' spin on two Mo, it has 4 S at 2.03 to 2.19 Å, where Mo had 6 S at 2.40 Å (of which 2 S are now 3.20 Å away), and lies 0.8 Å off the site. At a charge of 0, with two unpaired electrons and 81% of the atoms' spin on four Mo, it has 4 S at 2.04 to 2.21 Å, where Mo had 6 S at 2.40 Å (of which 2 S are now 3.20 Å away), and lies 0.8 Å off the site.", "At a charge of +2 it or the atoms near it can rearrange, but the best such structure that was found misses being stable by 0.61 eV where it comes nearest: it has 3 S at 2.00 to 2.05 Å, where Mo had 6 S at 2.40 Å (of which 3 S are now 2.87 to 3.43 Å away), and lies 1.1 Å off the site.", "At a charge of 0 the defect can capture an electron from the conduction-band bottom, which frees 1.04 eV. The atoms then move, by 0.6 amu^½ Å in mass-weighted distance, and give 0.03 eV to phonons, so the emission peaks at 1.01 eV. They relax too little within the cell for the phonons' energy to be told from noise, but by a classical estimate the band is 0.09 eV wide at half its height at 300 K. As it came, that energy is 38 meV, for a Huang–Rhys factor of 0.8, which is only for information. The two states' parabolas cross 8.4 eV up, which is the classical barrier to capture without light. Any error in HSE06's gap passes into these energies. With so little relaxation the barrier can't be told from noise either. In our tests in GaN, this method's emission peaks were 0.15 to 0.9 eV too low.", "The spin isn't settled, since in the first supercell, with no unpaired electrons the charge of 0 lies only about 0.03 eV higher than with two; and with two unpaired electrons the charge of −2 lies only about 0.10 eV higher than with none. Not every starting structure settled in the search for a distortion that traps a hole at a charge of −2, so a lower state at a charge of −1 may have been missed.", "These further numbers aren't settled. At a charge of −1 the search for a trapped hole found one that is bound by 0.83 eV, but only 21% of it lies on its leading atom. The distortion that traps the hole costs 0.17 eV, so that its light would peak at 0.47 eV.", "At a charge of +1, where it isn't stable, the last carriers may be the band's own, which only so small a cell holds near the defect. No charge more negative than −2 was calculated, though it may reach one, so a level may be missing, and the formation energy too high. This Be has four valence electrons fewer than the Mo that it replaces, so the defect could take electrons as far as a charge of −4, and may well have further acceptor levels. Each charge's spin was chosen at a k-point that splits degenerate levels, and in PBEsol unless another came close there, so a higher one may be the true one. Only the nearest neighbours are listed, so longer bonds may be left out.", "The functionals r²SCAN+rVV10, HSE06 and DD-RSH-CAM agree that this defect can turn negative (an acceptor level), and that it is stable at a charge of 0, −1 and −2. A level counts here however deep it is, and needn't dope the crystal. Further charges may be stable in each. Of the levels that can be compared, (−1/−2) differs most: r²SCAN+rVV10, HSE06 and DD-RSH-CAM put it 78%, 81% and 79% of the way up their gaps, and differ by 3% of the gap. These results aren't independent: each hybrid starts from r²SCAN+rVV10's structures and spins and tries no other charge, and r²SCAN+rVV10 takes HSE06's band edges.", "Across a series of dopants on Mo's site in this crystal, r²SCAN+rVV10, HSE06 and DD-RSH-CAM agree on the trend of the levels that all three give as values. Among 20 dopants, 224 pairs of those levels have the same charges and lie at least 5% of the gap apart in some functional, and all three put 224 of these pairs in the same order. That leaves out any level that one of them doesn't settle, on which they may agree less. On whether a dopant can turn positive, negative, both or neither anywhere in the gap, they agree for 19 of the 20 whose stable charges all three give.", "The remaining notes are on the crystal's structure and ground state.", "At its size, the gap in r²SCAN+rVV10 is typically 20 to 40% too narrow, by our tests, and can be under half the real one."]}, "run_times": {"this_property": ["Our DFT code, r²SCAN single point, 2 runs (6 atoms): 4 s (98 k-points) and 9 s (432 k-points) on 4 vCPUs (Intel Xeon).", "Our DFT code, r²SCAN single point with band energies, 4 runs (6 atoms): from 7 s (98 k-points, bands at 8 k-points) to 11 s (98 k-points, bands at 79 k-points) on 4 vCPUs (Intel Xeon), summing to 34 s.", "Our DFT code, HSE06 single point with band energies (6 atoms, 243 k-points, bands at 4 k-points): 47 s on 16 vCPUs (Intel Xeon).", "Our DFT code, r²SCAN DFPT Γ-point phonons, permittivity and Born charges with their ground state (6 atoms, 243 k-points, further k-points of its own for the field's response): 12 s on 16 vCPUs (Intel Xeon).", "pydefect, finite-size charge corrections, 34 runs: 2 to 3 s each on 4 vCPUs, summing to 73 s.", "Its runs, timed or not, include those on the perfect crystal, and any on an element, but not those behind its hull of competing phases."]}}